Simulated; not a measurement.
{"formula": "Ca2Ag3InAl4", "space_group": "P-4m2", "property": "relaxed structure and formation energy", "method": {"name": "r²SCAN", "program": "dft", "known_error": "On alloys and other crystals with few anions or none in our tests, it missed measured formation enthalpies by 0.05 eV per atom and volumes by 1.5% on average. Its competing phases and elements may have used any of our builds. Put on one zero, their energies agreed within 0.13 meV per atom in nine of ten, but about one magnetic run in fifty ended in another state."}, "notes": ["A learned potential took the relaxation's first steps, and DFT finished it. No distortion of lower symmetry was looked for, except any that an order of spins or orbitals brings, so the crystal may be unstable against one.", "The hull is built from a list of measured and predicted phases of these elements, in the same method. Most of those were relaxed by a learned potential and then loosely by DFT, which in a few left the potential's cell as it was.", "In our tests the cohesive energies of 22 transition metals missed by 0.4 eV per atom on average, and a compound carries its elements' errors in proportion.", "The states at the Fermi level are averaged over about 0.1 eV.", "A label such as Ag1 counts that element's sites, in the structure's order.", "The formation energy is relative to fcc Ca, fcc Ag, tetragonal In and fcc Al.", "Our list of phases has no other structure of this formula, so none was compared."], "values": {"formation_energy_eV_per_atom": -0.266, "energy_above_hull_meV_per_atom": 81, "cohesive_energy_eV_per_atom": 3.22, "band_gap_eV": 0.0, "states_at_fermi_level_per_eV_per_atom": 0.43, "unenhanced_sommerfeld_coefficient_mJ_per_K2_per_mol_of_atoms": 1.01, "density_g_per_cm3": 4.89, "volume_Å3_per_atom": 21.29, "magnetic_order": "none", "dimensions_of_bonding": 3, "is_polar": false, "nearest_neighbours_Å": {"Ag–Al": 2.53, "In–Al": 2.73, "Ca–Al": 3.31}, "neighbours": {"Ca": "8 Al (4 at 3.31 and 4 at 3.51 Å), 6 Ag (4 at 3.31 and 2 at 3.63 Å) and 2 In at 3.63 Å", "Ag1": "4 Al at 2.73 Å, 4 In at 3.06 Å and 4 Ca at 3.63 Å [distorted cuboctahedron]", "Ag2": "5 Al (1 at 2.53 and 4 at 2.63 Å) and 4 Ca at 3.31 Å", "In": "4 Al at 2.73 Å, 4 Ag at 3.06 Å and 4 Ca at 3.63 Å [distorted cuboctahedron]", "Al1 and Al2": "4 Ag at 2.63 Å, 4 Al at 3.06 Å and 4 Ca at 3.51 Å [distorted cuboctahedron]", "Al3": "3 Ag (1 at 2.53 and 2 at 2.73 Å), 2 In at 2.73 Å and 4 Ca at 3.31 Å"}, "lowest_mixture_of_other_formulas": [{"formula": "CaAg2Al3", "space_group": "P6/mmm", "share_of_atoms": 0.8, "formation_energy_eV_per_atom": -0.302, "structure_is_from": "Alexandria"}, {"formula": "CaIn2", "space_group": "P6_3/mmc", "share_of_atoms": 0.1, "formation_energy_eV_per_atom": -0.594, "structure_is_from": "the Materials Project"}, {"formula": "CaAgIn", "space_group": "Pnma", "share_of_atoms": 0.1, "formation_energy_eV_per_atom": -0.455, "structure_is_by_analogy": true}], "energy_above_that_mixture_meV_per_atom": 81}, "structure": {"cell": {"a": 4.327, "c": 11.37}, "sites": [["Ca", "2g", 0, 0.5, 0.2566], ["Ag", "1a", 0, 0, 0], ["Ag", "2g", 0, 0.5, 0.6316], ["In", "1b", 0.5, 0.5, 0], ["Al", "1c", 0.5, 0.5, 0.5], ["Al", "1d", 0, 0, 0.5], ["Al", "2g", 0, 0.5, 0.8537]], "relaxed_in": "r²SCAN", "before_relaxation": {"source": "a calculated one from the Alexandria database", "space_group": "P-4m2", "cell": {"a": 4.341, "c": 11.501}, "sites": [["Ca", "2g", 0, 0.5, 0.2575], ["Ag", "1a", 0, 0, 0], ["Ag", "2g", 0, 0.5, 0.6325], ["In", "1b", 0.5, 0.5, 0], ["Al", "1c", 0.5, 0.5, 0.5], ["Al", "1d", 0, 0, 0.5], ["Al", "2g", 0, 0.5, 0.8531]]}}, "notes_on_the_results": {"notes": ["No lower state came from starting with parallel spins."]}, "run_times": {"relaxation_and_ground_state": ["The learned potential PET-MAD, first guess at the structure, which DFT may not use (10 atoms): 19 s on 4 vCPUs (AMD EPYC).", "r²SCAN single point, 5 runs (10 atoms): from 11 s (144 k-points, light settings) to 21 s (384 k-points) on 4 vCPUs (AMD EPYC), summing to 86 s.", "r²SCAN relaxation (10 atoms, 196 k-points, 5 steps): 10 s on 16 vCPUs (AMD EPYC).", "r²SCAN single point with band energies (10 atoms, 200 k-points, bands at 121 k-points): 15 s on 16 vCPUs (AMD EPYC).", "Together these used 14 vCPU-minutes."]}}